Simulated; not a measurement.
{"formula": "CrNbSe5", "space_group": "P2_1/m", "property": "orbital make-up of the electronic states", "method": {"name": "r²SCAN+rVV10, with Löwdin's projections of the states", "program": "our DFT code", "known_error": "In our tests on 61 crystals, our DFT code and VASP agreed within 0.05 eV on a centre and 1 point on a share nine times in ten, but another choice of orbitals often changes a share by 10 to 60% of itself, and typically moves a centre by 0.1 eV, or by 0.3 for an early metal's d and 0.7 for a metal's p."}, "notes": ["Our DFT code projects the states on free atoms' orbitals, made orthogonal by Löwdin's method, and our own script averages over energy, so counts and shares are approximate.", "A shell's centre is the mean energy of the middle 80% of its filled states, over all its element's atoms, and its marks are the means around their 10% and 90% points. Its count includes its share of the bonds, so a formally empty shell has one too.", "Energies are from the Fermi level, and states are counted down to −17 eV. A shell may have gaps between its marks, so its centre is a mean and needn't be a level. Weight in a distant band can pull a mark far out, and the centre too.", "Densities of states are of both spins, and are converged to about 5%, except beside narrow peaks and in dips. Those at the Fermi level are averaged over about 0.1 eV, so beside a steep edge they take in its tail.", "The rest of the states lies in shells that aren't named, such as most elements' outer s, or in no orbital, as between the atoms. Most metals' empty p shells aren't projected on, so their neighbours' counts and shares take in part of that weight.", "These states are calculated without spin–orbit coupling, which would split Se 4p.", "The remaining notes are on the crystal's structure and ground state.", "Without a U, r²SCAN+rVV10 can turn an insulating sulfide or selenide with moments into a metal, as r²SCAN did GaV₄S₈ in our tests, though most such metals had no gap in HSE06 either.", "r²SCAN+rVV10 can give a metal moments that are too large, or that the real one lacks, and can choose the wrong order."], "caution": "The crystal's structure or ground state is in some doubt; see the notes after the results.", "values": {"filled_shells": {"Cr 3d": {"electrons_per_atom": 4.8, "centre_eV": -2.1, "lower_mark_eV": -4.8, "upper_mark_eV": -0.7}, "Nb 4d": {"electrons_per_atom": 4.0, "centre_eV": null, "lower_mark_eV": null, "upper_mark_eV": -1.2}, "Se 4p": {"electrons_per_atom": 4.3, "centre_eV": -3.39, "lower_mark_eV": -5.8, "upper_mark_eV": -1.2}}, "states_at_the_fermi_level_per_eV_per_atom": 0.23, "mean_states_per_eV_per_atom_in_ranges_from_the_fermi_level": {"−1.5 to 0 eV": 0.52, "−0.3 to 0 eV": 0.24, "0 to 0.3 eV": 0.18, "0 to 1.5 eV": 0.36}, "shares_at_the_fermi_level_percent": {"Se 4p": 56, "Nb 4d": 27, "Cr 3d": 13, "the rest": 4}, "states_at_the_fermi_level_per_eV_per_atom_of_its_element": {"Cr 3d": 0.21, "Nb 4d": 0.44, "Se 4p": 0.18}}, "structure": {"cell": {"a": 9.153, "b": 3.539, "c": 10.469, "beta": 116.8}, "sites": [["Cr", "2e", 0.0736, 0.25, 0.3949], ["Nb", "2e", 0.7645, 0.25, 0.8619], ["Se", "2e", 0.019, 0.25, 0.1347], ["Se", "2e", 0.1393, 0.25, 0.6513], ["Se", "2e", 0.3356, 0.25, 0.0041], ["Se", "2e", 0.4757, 0.25, 0.2579], ["Se", "2e", 0.7201, 0.25, 0.5856]], "relaxed_in": "r²SCAN+rVV10", "starting_structure": "a calculated one from the Materials Project"}, "ground_state": {"method": "r²SCAN+rVV10", "program": "our DFT code", "energy_above_hull_meV_per_atom": 0, "magnetic_order": "ferromagnetic", "kind_of_order_is_decided_in_this_method": false}, "notes_on_the_results": {"notes": ["Part of Nb 4d lies far down, among the s bands, which pull its lower mark down to −9.4 eV, and can pull its centre too, which comes out at −3.54 eV, so neither is given as a value.", "Within 1.5 eV of the Fermi level the density of states, per eV and atom and averaged over about 0.1 eV, is highest (0.83) at +1.30 eV. Within 1.5 eV of the Fermi level it is lowest (0.15) at +0.65 eV.", "The remaining notes are on the crystal's structure and ground state.", "The magnetic order is undecided, since the lowest states are too close to rank with confidence."]}, "run_times": {"this_property": ["Our DFT code, r²SCAN+rVV10 single point with density of states (14 atoms, 200 k-points, 1,064-point k-mesh for the density of states, spin-polarised): 2.1 min on 16 vCPUs (AMD EPYC)."]}}